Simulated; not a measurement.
{"formula": "NaNi(SO4)F·2H2O", "space_group": "P2_1/m", "property": "relaxed structure and formation energy", "method": {"name": "r²SCAN+U (U = 2.4 eV on Ni)", "program": "dft", "known_error": "On oxides and halides with a U in our tests, it missed measured formation enthalpies by 0.03 eV per atom and volumes by 1% on average. Its competing phases and elements may have used any of our builds. Put on one zero, their energies agreed within 0.13 meV per atom in nine of ten, but about one magnetic run in fifty ended in another state."}, "notes": ["A learned potential took the relaxation's first steps, and DFT finished it. No distortion of lower symmetry was looked for, except any that an order of spins or orbitals brings, so the crystal may be unstable against one.", "The hull is built from a list of measured and predicted phases of these elements, in the same method. Most of those were relaxed by a learned potential and then loosely by DFT, which in a few left the potential's cell as it was.", "The energies of the metals with a U, and of O₂, F₂ and Cl₂, each have a shift that is fitted to measured formation enthalpies.", "In our tests on fluorides of Cr and Co, the method favoured the metal's higher valence by about 0.2 eV per metal atom, which bears on the energy above the hull.", "The formation energy leaves out zero-point energy, which matters with so much hydrogen.", "A label such as H1 counts that element's sites, in the structure's order.", "Our list of phases has no other structure of this formula, so none was compared.", "In our tests on oxides of divalent Mn or Ni, the gap in r²SCAN with a U was mostly too narrow, by up to 1.8 eV.", "r²SCAN+U can choose the wrong magnetic order, or give one to a crystal that really has none."], "structure": {"cell": {"a": 5.662, "b": 7.239, "c": 7.125, "beta": 114.01}, "sites": [["Na", "2e", 0.3818, 0.25, 0.8109], ["Ni", "2a", 0, 0, 0], ["H", "4f", 0.2922, 0.5915, 0.375], ["H", "4f", 0.42, 0.0722, 0.3058], ["S", "2e", 0.8546, 0.25, 0.304], ["O", "2e", 0.1214, 0.25, 0.4551], ["O", "2e", 0.6715, 0.25, 0.4089], ["O", "4f", 0.2062, 0.5827, 0.8296], ["O", "4f", 0.3288, 0.5454, 0.2609], ["F", "2e", 0.1352, 0.25, 0.9867]], "relaxed_in": "r²SCAN+U (U = 2.4 eV on Ni)", "before_relaxation": {"source": "a calculated one from the Materials Project", "space_group": "P2_1/m", "cell": {"a": 5.759, "b": 7.303, "c": 7.27, "beta": 112.85}, "sites": [["Na", "2e", 0.3684, 0.25, 0.7987], ["Ni", "2a", 0, 0, 0], ["H", "4f", 0.29, 0.5893, 0.3667], ["H", "4f", 0.4235, 0.0712, 0.2988], ["S", "2e", 0.8549, 0.25, 0.3055], ["O", "2e", 0.1127, 0.25, 0.4555], ["O", "2e", 0.6657, 0.25, 0.4047], ["O", "4f", 0.199, 0.5829, 0.8248], ["O", "4f", 0.3274, 0.5442, 0.2534], ["F", "2e", 0.1259, 0.25, 0.9759]]}}, "values": {"formation_energy_eV_per_atom": -1.587, "energy_above_hull_meV_per_atom": 0, "band_gap_eV": 4.86, "gap_is_direct": false, "least_direct_gap_eV": 4.92, "density_g_per_cm3": 2.9, "volume_Å3_per_atom": 9.53, "magnetic_order": "antiferromagnetic", "kind_of_order_is_decided_in_this_method": true, "net_moment_μB_per_formula_unit": 0.0, "dimensions_of_bonding": 3, "is_polar": false, "nearest_neighbours_Å": {"H–O": 0.98, "S–O": 1.46, "Ni–F": 1.98, "Na–F": 2.22}, "neighbours": {"Na": "1 F at 2.22 Å and 7 O at 2.36 to 2.93 Å", "Ni": "2 F at 1.98 Å and 4 O (2 at 2.05 and 2 at 2.09 Å) [NiF₂O₄ octahedron, angles 85 to 95°]", "H1 and H2": "1 O at 0.98 Å, facing 1 O at 1.84 to 1.86 Å (O–H···O 155 to 164°)", "S": "4 O (1 at 1.46, 2 at 1.49 and 1 at 1.50 Å)", "O1": "1 S at 1.46 Å and 1 Na at 2.36 Å", "O2": "1 S at 1.50 Å", "O3": "1 S at 1.49 Å, 1 Ni at 2.09 Å (S–O–Ni 124°) and 2 Na at 2.63 and 2.93 Å", "O4": "2 H at 0.98 Å (107° apart), 1 Ni at 2.05 Å and 1 Na at 2.41 Å", "F": "2 Ni at 1.98 Å (132° apart) and 1 Na at 2.22 Å"}, "shortest_distances_of_other_pairs_Å": {"Na–Ni": 3.48, "Ni–Ni": 3.62}, "lowest_mixture_of_other_formulas": [{"formula": "Na2Ni(SO4)2·4H2O", "space_group": "P2_1/c", "share_of_atoms": 0.595, "formation_energy_eV_per_atom": -1.489, "structure_is_from": "the Materials Project"}, {"formula": "NiSO4·H2O", "space_group": "C2/c", "share_of_atoms": 0.171, "formation_energy_eV_per_atom": -1.419, "structure_is_from": "the Materials Project"}, {"formula": "NaNiF3", "space_group": "Pnma", "share_of_atoms": 0.119, "formation_energy_eV_per_atom": -2.61, "structure_is_from": "the Materials Project"}, {"formula": "NiSO4·6H2O", "space_group": "P4_32_12", "share_of_atoms": 0.114, "formation_energy_eV_per_atom": -1.221}], "energy_above_that_mixture_meV_per_atom": -7}, "notes_on_the_results": {"notes": ["Through its 7 O and 1 F, Na shares edges with 2 Na, 4 Ni and 1 S, and corners with 3 S. Through its 4 O and 2 F, Ni shares edges with 4 Na, and corners with 2 Ni (Ni–F–Ni 132°) and 2 S. Through its 4 O, S shares an edge with 1 Na, and corners with 3 Na and 2 Ni.", "The formation energy is relative to bcc Na, Ni's fitted energy, H₂ molecules, orthorhombic S₈, O₂'s fitted energy and F₂'s fitted energy.", "Occupations of the d shells' natural orbitals, out of 1 for each spin, with U = 2.4 eV on Ni: Ni, majority 1.00 × 5 and minority 1.00 × 3, 0.12, 0.11.", "The band gap is indirect, from the zone-boundary point k = (0.5, 0, 0) to the zone-boundary point k = (0.5, 0.5, −0.5). The least direct gap lies at the zone-boundary point k = (0.5, 0, 0). Here k is in the reciprocal axes of the conventional cell."]}, "run_times": {"relaxation_and_ground_state": ["The learned potential PET-OMat, first guess at the structure, which DFT may not use (28 atoms): 13 s on 4 vCPUs (AMD EPYC).", "r²SCAN+U single point, 19 runs (spin-polarised): from 8 s (28 atoms, 40 k-points, light settings) to 31 s (28 atoms, 168 k-points) on 16 vCPUs (AMD EPYC), summing to 4.4 min.", "r²SCAN+U single point (28 atoms, 40 k-points, light settings): 12 s on 4 vCPUs (AMD EPYC).", "r²SCAN+U relaxation (28 atoms, 40 k-points, spin-polarised, 7 steps): 17 s on 16 vCPUs (AMD EPYC).", "r²SCAN+U single point with band energies, 2 runs (28 atoms, 168 k-points, spin-polarised): 29 s (bands at 30 k-points) and 51 s (bands at 103 k-points) on 16 vCPUs (AMD EPYC).", "Together these used 97 vCPU-minutes."]}}